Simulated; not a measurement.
{"material": "amorphous SiO₂/largely crystalline HfO₂ with an oxide layer of 50% Ba and 50% Th", "family": "dipole layers between amorphous silica and largely crystalline hafnia", "design": {"dopant": "Ba", "codopant": "Th", "share": 50}, "added_cations_1e14_per_cm2": {"Ba": 3.63, "Th": 3.63}, "method": "Learned potentials made this structure. NEP89 quenched the two films, and PET-MAD relaxed them, and then, with every mass set to 25 u, melted the middle of the stack at 5000 K, held it at 3200 K for 4.5 ps, cooled it to 1400 K in 9 ps and then to 100 K, and relaxed it. r²SCAN at 500 eV (PAW, Γ point, dipole correction) then relaxed it for up to 12 steps, towards 0.12 eV/Å. Atoms tagged 0 stayed where the potentials put them, and those tagged 2 moved as one body. The undoped stacks' and crystalline oxides' values were calculated beforehand in the DFT code, with the same PAW files. A threshold shift is the vacuum step of a blank, which is the same stack with a layer of HfO₂, less this stack's.", "check_against_measurements": "This method missed its check: for six elements, differences between mean shifts were 0.32 V off, where 0.25 was allowed and predicting no change gives 0.44. That supports a large change's direction, and not its size. The other quantities are unchecked. No measured shift was compared for Ba. No measured shift was compared for Th.", "limits": "There is no silicon channel, gate metal or fixed charge, and the layer was put at the interface by hand. The potentials have no explicit long-range electrostatics. PET-MAD's energies favour large dipoles more than r²SCAN's do, so it probably exaggerates differences between layers. The slab's free faces can set its gap. The melt's height is fixed by an assumed volume for each oxide, which the added thickness mostly repeats.", "note": "This is one small glass. Its step scatters from glass to glass by 0.6 to 1.2 V, depending on the layer, so only the mean of many is a prediction. A state's shares are as the DFT code divides it among the atoms, and another division would give other shares.", "zero_of_the_shifts": "The blank only adds HfO₂ to HfO₂, which should shift nothing, yet its vacuum step lies 0.26 ± 0.05 V from that of the stack with no layer, for an unknown cause. So the zero of these shifts is unsure by about that much, and those from the blank were mostly more negative than the measured ones.", "threshold_shift_of_all_cells_V": {"mean": -1.018, "standard_error": 0.074, "cells": 128, "mean_from_the_stack_with_no_layer": -0.753}, "r2SCAN": {"vacuum_step_hafnia_less_silica_eV": -0.875, "slab_gap_eV": 3.598, "highest_filled_state_shares": {"O": 0.93, "Si": 0.01, "Hf": 0.03, "Ba": 0.01, "Th": 0.03}, "lowest_empty_state_shares": {"O": 0.4, "Si": 0.0, "Hf": 0.6, "Ba": 0.0, "Th": 0.0}, "threshold_shift_V": -0.401, "largest_force_left_eV_per_angstrom": 0.065, "dopants": {"Ba": {"effective_coordination_number": 5.04, "oxygen_bond_angstrom": 2.683, "share_of_its_oxygens_on_Si": 0.61, "share_of_its_oxygens_on_Hf": 0.44}, "Th": {"effective_coordination_number": 5.41, "oxygen_bond_angstrom": 2.312, "share_of_its_oxygens_on_Si": 0.38, "share_of_its_oxygens_on_Hf": 0.62}}, "Si_O_Si_bridges": 42, "oxygens_on_one_Si": 12, "O_O_bonds": 0}, "structure_from_the_learned_potentials": {"cell_angstrom": [10.5, 10.5, 30.0], "elements": "O O O O O O Si O Si Si Si O O O O O Si Si Si O O O O O O Si Si Si O O O Si O O O O Si O O O O Si O O O O Si Si O O Si Si O O Si O O O O O Si Si Si Si O O O Si O O O Si O O Hf O O Hf Hf Hf O O O Hf O O O O Hf O O O Hf O O Hf O O O O Hf O Hf O O Hf O O O O O O Hf Hf Hf O Hf Hf O O O Hf Hf O Hf O O O Hf O Hf O O O O O O O O Hf Hf O O Hf O Ba O Th O O O Ba O O O O O Th Th O Th Ba O Ba", "tags": "01000110010010111010110110011101111010000110111101110000110000011010101022221112112112212212212122211122122221112211111112221112121121212122221111111111111111111111", "positions_angstrom": [[2.609, 7.785, 8.363], [7.215, 6.75, 17.193], [5.663, 5.964, 8.58], [4.306, 8.141, 6.414], [8.296, 1.01, 6.251], [9.746, 10.482, 11.012], [9.042, 0.38, 12.46], [8.242, 5.737, 7.575], [5.286, 4.387, 8.513], [0.851, 6.95, 12.011], [10.488, 8.053, 6.528], [6.395, 3.799, 7.504], [2.302, 3.78, 9.894], [2.153, 3.563, 5.794], [4.986, 3.857, 10.036], [1.273, 9.938, 9.426], [6.117, 3.972, 14.583], [8.825, 5.439, 6.088], [1.294, 8.316, 9.164], [3.838, 4.085, 7.851], [3.97, 1.57, 9.386], [1.099, 7.829, 13.308], [0.274, 1.742, 6.084], [9.198, 2.023, 12.475], [5.096, 0.692, 13.298], [6.728, 1.001, 6.581], [0.624, 3.317, 6.329], [5.131, 1.231, 14.877], [7.927, 6.487, 9.853], [9.83, 10.114, 13.676], [6.477, 1.127, 8.209], [5.278, 0.577, 9.209], [0.752, 1.281, 17.186], [5.864, 0.447, 10.69], [8.129, 4.417, 11.473], [6.797, 8.0, 7.599], [0.768, 3.559, 9.454], [1.538, 8.068, 6.01], [9.853, 0.628, 8.279], [2.889, 5.972, 6.339], [6.051, 10.086, 6.157], [9.746, 9.126, 15.033], [0.494, 2.055, 10.062], [4.785, 4.361, 5.435], [5.603, 5.382, 14.081], [1.832, 5.651, 12.148], [3.642, 2.889, 10.343], [0.071, 0.512, 9.715], [9.567, 6.902, 5.79], [10.235, 4.652, 10.064], [5.931, 10.292, 12.198], [9.002, 5.56, 10.722], [9.976, 4.324, 5.759], [4.895, 9.647, 8.479], [7.15, 6.618, 8.392], [6.222, 2.207, 5.597], [9.599, 4.279, 13.643], [1.343, 7.681, 10.623], [7.487, 4.775, 5.325], [0.604, 3.731, 7.883], [3.409, 4.463, 6.317], [5.507, 8.925, 7.16], [6.265, 3.812, 5.884], [8.469, 3.49, 12.802], [3.857, 0.558, 15.653], [0.049, 7.833, 8.18], [4.955, 2.858, 14.887], [2.859, 7.511, 6.779], [9.782, 6.567, 11.71], [9.984, 9.557, 6.179], [7.522, 10.401, 12.551], [9.77, 0.587, 6.672], [8.9, 3.651, 22.661], [1.907, 8.902, 22.667], [7.151, 10.315, 23.146], [3.651, 1.256, 24.675], [2.864, 3.087, 17.186], [1.244, 2.986, 16.125], [1.765, 3.546, 20.507], [5.402, 2.402, 24.248], [3.665, 4.554, 20.908], [8.509, 4.842, 18.604], [3.656, 8.947, 24.626], [0.146, 10.008, 17.584], [5.081, 9.928, 18.443], [1.904, 6.18, 22.858], [7.153, 6.506, 24.67], [5.053, 7.34, 19.841], [7.152, 5.065, 23.144], [1.903, 3.652, 22.663], [2.145, 7.312, 20.021], [5.406, 3.649, 22.662], [3.652, 10.314, 23.149], [7.056, 5.077, 21.016], [8.902, 8.9, 22.664], [7.002, 6.375, 19.065], [0.154, 6.506, 24.672], [5.401, 0.928, 22.86], [7.153, 1.257, 24.67], [9.142, 7.646, 14.893], [8.877, 4.325, 20.453], [1.696, 4.656, 14.846], [8.902, 2.403, 24.246], [3.654, 3.697, 24.62], [1.825, 4.921, 19.012], [1.905, 7.651, 24.25], [1.903, 0.929, 22.859], [0.152, 1.257, 24.673], [3.654, 6.504, 24.671], [5.434, 4.962, 18.916], [7.589, 2.646, 20.324], [10.254, 2.701, 20.31], [0.153, 10.316, 23.148], [3.653, 5.065, 23.144], [8.892, 8.76, 20.412], [0.2, 6.518, 17.27], [5.539, 3.614, 20.435], [0.409, 6.441, 19.212], [7.352, 10.274, 21.05], [2.381, 1.85, 19.949], [8.993, 6.735, 20.156], [5.403, 7.652, 24.246], [1.903, 2.402, 24.248], [0.152, 8.948, 24.624], [3.644, 6.039, 19.1], [0.219, 5.077, 21.01], [9.084, 0.134, 18.992], [8.902, 0.926, 22.858], [1.863, 9.272, 20.382], [5.401, 8.9, 22.661], [5.503, 9.275, 20.177], [7.255, 8.396, 19.396], [5.403, 6.177, 22.856], [3.669, 9.938, 20.96], [7.15, 8.948, 24.62], [5.149, 2.13, 19.328], [7.153, 3.699, 24.622], [0.029, 8.507, 19.22], [0.15, 3.699, 24.619], [0.152, 5.067, 23.145], [8.903, 7.652, 24.249], [8.904, 6.179, 22.858], [0.04, 10.217, 21.092], [8.957, 1.243, 20.608], [5.309, 8.844, 12.212], [5.718, 8.635, 16.088], [3.602, 7.914, 14.655], [8.851, 5.584, 16.036], [9.044, 9.947, 16.271], [0.78, 9.067, 15.76], [1.365, 2.03, 14.341], [2.478, 10.121, 13.588], [3.38, 6.737, 17.326], [7.051, 3.179, 13.458], [7.129, 4.111, 15.853], [9.957, 3.718, 16.529], [2.052, 9.838, 18.507], [1.343, 3.596, 12.885], [2.023, 6.896, 15.516], [6.449, 0.712, 15.611], [3.512, 1.191, 18.05], [7.942, 1.964, 17.123], [3.283, 2.635, 11.879], [4.608, 6.508, 12.193]]}, "structure_after_r2SCAN": {"cell_angstrom": [10.5, 10.5, 30.0], "elements": "O O O O O O Si O Si Si Si O O O O O Si Si Si O O O O O O Si Si Si O O O Si O O O O Si O O O O Si O O O O Si Si O O Si Si O O Si O O O O O Si Si Si Si O O O Si O O O Si O O Hf O O Hf Hf Hf O O O Hf O O O O Hf O O O Hf O O Hf O O O O Hf O Hf O O Hf O O O O O O Hf Hf Hf O Hf Hf O O O Hf Hf O Hf O O O Hf O Hf O O O O O O O O Hf Hf O O Hf O Ba O Th O O O Ba O O O O O Th Th O Th Ba O Ba", "tags": "01000110010010111010110110011101111010000110111101110000110000011010101022221112112112212212212122211122122221112211111112221112121121212122221111111111111111111111", "positions_angstrom": [[2.609, 7.785, 8.363], [7.405, 6.569, 17.007], [5.663, 5.964, 8.58], [4.306, 8.141, 6.414], [8.296, 1.01, 6.251], [9.803, 10.408, 10.943], [9.102, 0.273, 12.392], [8.242, 5.737, 7.575], [5.286, 4.387, 8.513], [0.875, 6.88, 11.964], [10.488, 8.053, 6.528], [6.395, 3.799, 7.504], [2.335, 3.756, 9.88], [2.153, 3.563, 5.794], [5.007, 3.835, 10.026], [1.324, 9.945, 9.366], [6.173, 3.814, 14.511], [8.825, 5.439, 6.088], [1.297, 8.318, 9.153], [3.838, 4.085, 7.851], [3.982, 1.553, 9.351], [1.142, 7.74, 13.264], [0.274, 1.742, 6.084], [9.224, 1.92, 12.407], [5.157, 0.515, 13.191], [6.728, 1.001, 6.581], [0.624, 3.317, 6.329], [5.237, 1.034, 14.765], [7.942, 6.469, 9.844], [9.93, 10.008, 13.571], [6.477, 1.127, 8.209], [5.29, 0.567, 9.198], [1.023, 1.12, 17.026], [5.924, 0.454, 10.65], [8.168, 4.318, 11.363], [6.797, 8.0, 7.599], [0.802, 3.548, 9.444], [1.538, 8.068, 6.01], [9.853, 0.628, 8.279], [2.889, 5.972, 6.339], [6.051, 10.086, 6.157], [9.884, 8.974, 14.902], [0.532, 2.04, 10.052], [4.785, 4.361, 5.435], [5.582, 5.214, 14.064], [1.853, 5.584, 12.051], [3.672, 2.858, 10.322], [0.115, 0.5, 9.682], [9.567, 6.902, 5.79], [10.284, 4.653, 10.042], [6.017, 10.164, 12.083], [9.02, 5.522, 10.691], [9.976, 4.324, 5.759], [4.895, 9.647, 8.479], [7.15, 6.618, 8.392], [6.222, 2.207, 5.597], [9.576, 4.182, 13.561], [1.318, 7.689, 10.607], [7.487, 4.775, 5.325], [0.604, 3.731, 7.883], [3.409, 4.463, 6.317], [5.507, 8.925, 7.16], [6.265, 3.812, 5.884], [8.475, 3.382, 12.696], [3.949, 0.376, 15.524], [0.049, 7.833, 8.18], [5.069, 2.655, 14.844], [2.859, 7.511, 6.779], [9.793, 6.51, 11.7], [9.984, 9.557, 6.179], [7.6, 10.255, 12.464], [9.77, 0.587, 6.672], [9.157, 3.477, 22.439], [2.164, 8.728, 22.446], [7.408, 10.142, 22.924], [3.908, 1.082, 24.453], [3.067, 2.966, 17.06], [1.42, 2.847, 16.022], [2.02, 3.4, 20.283], [5.659, 2.229, 24.027], [3.915, 4.396, 20.696], [8.78, 4.739, 18.404], [3.913, 8.773, 24.404], [0.37, 9.87, 17.416], [5.314, 9.771, 18.227], [2.161, 6.006, 22.636], [7.41, 6.333, 24.448], [5.297, 7.193, 19.617], [7.409, 4.892, 22.922], [2.16, 3.478, 22.441], [2.396, 7.16, 19.789], [5.662, 3.475, 22.44], [3.909, 10.141, 22.927], [7.303, 4.92, 20.798], [9.159, 8.726, 22.442], [7.227, 6.238, 18.883], [0.411, 6.332, 24.45], [5.658, 0.755, 22.638], [7.41, 1.083, 24.448], [9.246, 7.512, 14.774], [9.126, 4.171, 20.23], [1.747, 4.554, 14.743], [9.158, 2.23, 24.024], [3.911, 3.524, 24.398], [2.068, 4.787, 18.794], [2.162, 7.477, 24.028], [2.16, 0.756, 22.638], [0.409, 1.084, 24.451], [3.911, 6.331, 24.449], [5.676, 4.804, 18.709], [7.838, 2.498, 20.104], [10.508, 2.555, 20.093], [0.41, 10.143, 22.926], [3.91, 4.892, 22.922], [9.138, 8.61, 20.2], [0.431, 6.339, 17.053], [5.783, 3.451, 20.204], [0.643, 6.288, 18.999], [7.601, 10.126, 20.836], [2.621, 1.689, 19.783], [9.239, 6.604, 19.979], [5.66, 7.478, 24.024], [2.16, 2.229, 24.026], [0.409, 8.774, 24.402], [3.889, 5.888, 18.868], [0.469, 4.932, 20.792], [9.329, -0.005, 18.793], [9.16, 0.753, 22.636], [2.121, 9.111, 20.169], [5.658, 8.726, 22.439], [5.758, 9.132, 19.946], [7.502, 8.251, 19.19], [5.66, 6.004, 22.634], [3.924, 9.776, 20.75], [7.407, 8.775, 24.398], [5.422, 1.976, 19.08], [7.41, 3.526, 24.4], [0.271, 8.348, 19.006], [0.407, 3.525, 24.397], [0.409, 4.893, 22.923], [9.16, 7.478, 24.027], [9.16, 6.005, 22.636], [0.293, 10.058, 20.874], [9.211, 1.097, 20.4], [5.441, 8.706, 11.97], [5.849, 8.4, 15.901], [3.749, 7.787, 14.386], [9.028, 5.38, 15.88], [9.231, 9.821, 16.144], [0.937, 8.925, 15.596], [1.473, 1.93, 14.217], [2.554, 10.03, 13.458], [3.654, 6.63, 17.111], [7.038, 3.068, 13.296], [7.272, 3.931, 15.706], [10.108, 3.501, 16.416], [2.294, 9.681, 18.305], [1.357, 3.515, 12.796], [2.2, 6.782, 15.356], [6.56, 0.484, 15.455], [3.727, 1.038, 17.868], [8.069, 1.742, 16.953], [3.326, 2.563, 11.845], [4.665, 6.398, 12.147]]}, "run_times": ["melt and quench of 2 cells with the learned potential PET-MAD, 64 runs (164 atoms): 2,105 to 6,146 s each on 4 vCPUs (AMD EPYC, Intel Xeon).", "r²SCAN relaxation, 128 runs (164 atoms): 163 to 2,644 s each on 16 vCPUs (AMD EPYC, Intel Xeon).", "HSE06 single point, 4 runs (164 atoms): 470 to 730 s each on 16 vCPUs (AMD EPYC, Intel Xeon)."]}